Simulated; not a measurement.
{"formula": "ScHfWO6", "space_group": "P4_2nm", "property": "altermagnetism and spin splitting", "method": {"name": "r²SCAN+U (U = 3 eV on W)", "program": "dft", "known_error": "Its classing of a given order agreed with a second analysis for all 137 antiferromagnets in our tests, so it is as sure as the calculated order and structure."}, "notes": ["These values belong to the calculated collinear order, which may well not be the real one, and another order would have others.", "In the calculated order, spins are opposed in half of the W–W pairs at 4.74 Å and in half at 5.85 Å. The real crystal's pattern can be another.", "The values leave out spin–orbit coupling.", "The remaining notes are on the crystal's structure and ground state.", "The gap in r²SCAN+U may be too narrow, but a U on Mo or W can also open a gap in a crystal that is really a metal.", "The magnetic orders were compared without spin–orbit coupling, which is strong on W, and can change which is lowest.", "r²SCAN+U can choose the wrong magnetic order, or give one to a crystal that really has none.", "A U can give moments to a compound with one d electron that really has none, as it does the metal SrVO₃, and VO₂, whose ions really pair."], "structure": {"cell": {"a": 4.743, "c": 9.585}, "sites": [["Sc", "2a", 0, 0, 0], ["Hf", "2a", 0, 0, 0.3393], ["W", "2a", 0, 0, 0.67], ["O", "4c", 0.1912, 0.1912, 0.5079], ["O", "4c", 0.1934, 0.1934, 0.8303], ["O", "4c", 0.2123, 0.2123, 0.1732]], "relaxed_in": "r²SCAN+U (U = 3 eV on W)", "starting_structure": "a calculated one from the Alexandria database"}, "values": {"is_altermagnet": false, "largest_spin_moment_within_a_sphere_μB": 0.45, "best_other_order_less_best_altermagnet_meV_per_magnetic_atom": -2.9}, "ground_state": {"method": "r²SCAN+U", "program": "dft", "energy_above_hull_meV_per_atom": 33, "magnetic_order": "antiferromagnetic"}, "notes_on_the_results": {"notes": ["It isn't an altermagnet, since a translation takes one spin's atoms to the other's, which makes the two spins' bands the same at every k-point. Of the orders that were searched, the best altermagnet lies 2.9 meV per W higher. That compares the best order of each sort on the structure and k-points of the search's rougher runs, and so leaves out what each gains by relaxing."]}}